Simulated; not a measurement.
{"formula": "YbMnO4", "space_group": "I4_1/amd", "property": "orbital make-up of the electronic states", "method": {"name": "r²SCAN+U (U = 1.7 eV on Mn), with Löwdin's projections of the states", "program": "our DFT code", "known_error": "In our tests on eleven compounds of Cr to Ni, VASP's U, which acts on other orbitals than our DFT code's, gave the d states 1 to 9 points more of the valence edge, in one made the lowest empty state another band's, and moved the d states' centre up by up to 0.4 eV and the anion's p down by up to 0.6 in the five where those were compared, while another choice of orbitals often changes a share by 10 to 60% of itself."}, "notes": ["Our DFT code projects the states on free atoms' orbitals, made orthogonal by Löwdin's method, and our own script averages over energy, so counts and shares are approximate.", "A shell's centre is the mean energy of the middle 80% of its filled states, over all its element's atoms, and its marks are the means around their 10% and 90% points. Its count includes its share of the bonds, so a formally empty shell has one too.", "What a shell has below the lowest energy that is counted, as in the 2s bands of N, O and F, is left out, so its count can be short.", "Energies are from the Fermi level, and states are counted down to −12 eV. A shell may have gaps between its marks, so its centre is a mean and needn't be a level. Weight in a distant band can pull a mark far out, and the centre too.", "The U lowers the filled states of the shell that it acts on and raises the empty ones, so these figures depend on its size.", "Densities of states are of both spins, and are converged to about 5%, except beside narrow peaks and in dips. Those at the Fermi level are averaged over about 0.1 eV, so beside a steep edge they take in its tail.", "The rest of the states lies in shells that aren't named, such as most elements' outer s, or in no orbital, as between the atoms. Most metals' empty p shells aren't projected on, so their neighbours' counts and shares take in part of that weight.", "The d shell of Yb is wide enough to take in part of the neighbours' states, so its weight in the filled states and at the Fermi level can be too high.", "These states are calculated without spin–orbit coupling, which would split Yb 4f.", "The remaining notes are on the crystal's structure and ground state.", "r²SCAN binds trivalent Yb too weakly, by about 0.6 eV for each Yb atom beyond its usual error, and divalent YbCl₂ by 0.4, in our tests against measurement. It also puts Yb's filled 4f levels too high, which narrows the gap of a compound of divalent Yb or closes it.", "r²SCAN+U can choose the wrong magnetic order, or give one to a crystal that really has none."], "caution": "The crystal's structure or ground state is in some doubt; see the notes after the results.", "values": {"filled_shells": {"Yb 5d": {"electrons_per_atom": 1.1, "centre_eV": -4.09, "lower_mark_eV": -5.7, "upper_mark_eV": -1.9}, "Yb 4f": {"electrons_per_atom": 13.0, "centre_eV": -1.95, "lower_mark_eV": -3.1, "upper_mark_eV": -1.0}, "Mn 3d": {"electrons_per_atom": 4.8, "centre_eV": -4.75, "lower_mark_eV": -6.2, "upper_mark_eV": -1.2}, "O 2p": {"electrons_per_atom": 4.8, "centre_eV": -3.41, "lower_mark_eV": -5.6, "upper_mark_eV": -1.3}}, "states_at_the_fermi_level_per_eV_per_atom": 0.26, "mean_states_per_eV_per_atom_in_ranges_from_the_fermi_level": {"−1.5 to 0 eV": 0.68, "−0.3 to 0 eV": 0.27, "0 to 0.3 eV": 0.52, "0 to 1.5 eV": 0.16}, "shares_at_the_fermi_level_percent": {"Yb 4f": 64, "O 2p": 25, "Mn 3d": 10, "Yb 5d": 1, "the rest": 1}, "states_at_the_fermi_level_per_eV_per_atom_of_its_element": {"Yb 5d": 0.009, "Yb 4f": 1.01, "Mn 3d": 0.15, "O 2p": 0.097}}, "structure": {"origin_choice": 2, "cell": {"a": 7.02, "c": 6.159}, "sites": [["Yb", "4a", 0, 0.75, 0.125], ["Mn", "4b", 0, 0.25, 0.375], ["O", "16h", 0, 0.0663, 0.1992]], "relaxed_in": "r²SCAN+U (U = 1.7 eV on Mn)", "starting_structure": "a guess, made by putting other elements into another crystal's structure, and relaxing or resizing it with learned potentials"}, "ground_state": {"method": "r²SCAN+U", "program": "our DFT code", "energy_above_hull_meV_per_atom": 182, "magnetic_order": "ferrimagnetic", "kind_of_order_is_decided_in_this_method": false}, "notes_on_the_results": {"notes": ["Within 1.5 eV of the Fermi level the density of states, per eV and atom and averaged over about 0.1 eV, is highest (1.75) at −1.05 eV. It stays above half of that from −1.23 to −0.88 eV. Unaveraged, it is under 0.002, as in a gap or a very light band, from about +0.43 to +1.13 eV.", "The remaining notes are on the crystal's structure and ground state.", "The magnetic order is undecided, since the lowest states are too close to rank with confidence.", "The electrons with a U may settle in several states, and this is the lowest that a search found in this cell.", "The crystal comes out as a metal with its U, which suits insulators: a U favours moments, and an order of charges or orbitals that would open a gap can be missed.", "Spin–orbit coupling takes the ground state's density of states at the Fermi level from 0.26 to 1.51 per eV per atom. So large a change may come from a sharp peak, and is then unreliable."]}, "run_times": {"this_property": ["Our DFT code, r²SCAN+U single point with density of states (12 atoms, 8×8×8 k-mesh, 14×14×14 k-mesh for the density of states, spin-polarised): 1.8 min on 16 vCPUs (Intel Xeon)."]}}